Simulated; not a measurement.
{"title": "Rh dissolved in Ru", "series": ["Guests in Ru, on the host's site", "Rh in elemental metals, on the host's site"], "method": "Plane-wave PAW DFT in our DFT code, in a neutral periodic cell of the ideal crystal, of fixed size, at 0 K, with no zero-point energy or spin–orbit coupling. The learned potential PET-OMat-S 1.0 proposed starting structures, and gives none of the values. r²SCAN relaxed them with quicker settings: a 3×3×2 k-mesh, a smearing of 0.2 eV, coarser grids, larger cores for a host's late metals, and plane waves that fade out around 390 eV. r²SCAN's energies are single points at those structures, on a 6×6×5 mesh (interpolated from a coarser one) with that cutoff at 450 eV and a search for lower electronic and magnetic states, and are extrapolated from a smearing of 0.1 eV to none. PBEsol, RPBE and optB86b-vdW gave single points on the coarse mesh, with spin only where r²SCAN has moments and with those structures stretched to each one's own lattice, and take r²SCAN's correction for the mesh.", "definitions": "A solution energy is that of putting one guest atom in the crystal, and is positive where that costs energy. The guest comes from face-centred cubic Rh. A removed host atom joins the host. A relaxation volume is by how much the defect would swell the crystal at a fixed shape (which the bulk modulus also assumes), from the cell's pressure. The strain energy is roughly what that swelling would take off the solution energy, and hasn't been taken off. A route's highest saddle includes the making of any vacancy, and so is its activation energy in equilibrium, along its easiest direction. Routes and sites that aren't listed aren't compared, and may be lower.", "known_errors": "These solution energies haven't been checked against measurements. In metals, solutes' activation energies by vacancies were on average 6% off the measured ones, and their differences 74%. That misses our mark for the differences. In tests, a final mesh 1.6 times as dense moved 9 solution energies by 0.03 eV on average (0.9% of their size, and 0.06 eV at most). Cells of twice the size moved 15 solution energies by 0.05 eV on average (1.4% of their size, and 0.19 eV at most). VASP in our DFT code's place moved 9 solution energies by 0.01 eV on average (0.3% of their size, and 0.03 eV at most).", "host": {"name": "Ru", "structure": "hexagonal close-packed", "space_group": "P6_3/mmc (194)", "r²SCAN lattice constants, Å": [2.704, 2.704, 4.263], "r²SCAN bulk modulus, GPa": 338, "supercell": "96 sites, at least 10.82 Å from their images"}, "sites": {"on the Ru site": {"solution energy, eV": {"r²SCAN": 0.0, "PBEsol": -0.02, "RPBE": -0.01, "optB86b-vdW": -0.02}, "agreement": "r²SCAN, PBEsol, RPBE and optB86b-vdW put it from -0.02 to 0.00 eV.", "in r²SCAN": {"guest's nearest atoms' distances, Å": {"Ru": [2.65, 2.65, 2.65, 2.65, 2.65, 2.65, 2.71, 2.71, 2.71, 2.71, 2.71, 2.71]}, "guest's Bader charge, e": -0.23, "guest's Bader volume, Å³": 13.8, "guest's moment, μB": 0.0, "relaxation volume, Å³": 0.2, "those distances in the perfect crystal, Å": {"Ru": [2.64, 2.64, 2.64, 2.64, 2.64, 2.64, 2.7, 2.7, 2.7, 2.7, 2.7, 2.7]}, "guest's distance from the site, Å": 0.0, "largest move of a host atom, Å": 0.01, "strain energy of the fixed cell, eV": 0.0, "atoms around the guest (x y z from it, Å)": "Ru -1.35 -0.78 -2.14; Ru 0.00 1.56 -2.14; Ru 1.35 -0.78 2.14; Ru 0.00 1.56 2.14; Ru 1.35 -0.78 -2.14; Ru -1.35 -0.78 2.14; Ru -1.35 2.35 0.00; Ru -2.71 0.00 0.00; Ru 1.36 -2.35 0.00; Ru 1.35 2.35 0.00; Ru -1.36 -2.35 0.00; Ru 2.71 0.00 0.00"}}}, "compared": {"each route's highest saddle over the guest on its lowest site, eV": {"by vacancies": {"r²SCAN": 5.04, "PBEsol": 5.34, "RPBE": 4.69, "optB86b-vdW": 5.12}}}, "run_times": ["r²SCAN relaxation of the perfect supercell, in our DFT code (96 atoms): 94 s on 16 vCPUs (AMD EPYC).", "r²SCAN single points at the full cutoff, on the fine mesh with a search for lower electronic states, and on the coarse mesh, in our DFT code, 2 runs (96 atoms): 882 to 1,482 s each on 16 vCPUs (AMD EPYC).", "single points in PBEsol, RPBE, optB86b-vdW, in our DFT code, 2 runs (96 atoms): 190 to 586 s each on 8 vCPUs (AMD EPYC, Intel Xeon).", "relaxations of a reference crystal or molecule in each functional, in our DFT code, 4 runs (1 to 2 atoms): 6 to 13 s each on 8 vCPUs (AMD EPYC).", "a search for single sites' forms with the learned potential PET-OMat-S 1.0, which only proposes structures (96 atoms): 58 s on 4 vCPUs (AMD EPYC).", "r²SCAN relaxations of one site, in our DFT code (96 atoms): 179 s on 8 vCPUs (AMD EPYC)."]}